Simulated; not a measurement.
{"formula": "MgHgSe2", "space_group": "R3m", "property": "surface energy and band edges", "of": {"face": "(0 1 -1 8)", "terminations": ["MgHgSe2, with MgHgSe2 at 2.13 Å beneath it as cut", "MgHgSe2, with MgHgSe2 at 2.12 Å beneath it as cut"]}, "method": {"name": "r²SCAN+rVV10 on a slab, with HSE06 for the band edges that are marked so", "program": "dft", "known_error": "In our tests on ten faces, ionisation energies were on average 0.4 eV off in HSE06 and 0.8 in r²SCAN, and up to 1.1 and 1.7 too low (MgO), and seven faces' affinities 0.3 and 0.4 eV off on average, and up to 0.9 and 1.2; the surface energy is untested."}, "notes": ["The cut breaks 3.9 Hg–Se (2.65 to 2.66 Å) and 3.9 Mg–Se (2.57 to 2.58 Å) bonds per nm², for the two new faces together.", "The slab's two sides differ, so its energy and stress are their means, and any pair of numbers is in the order of the terminations.", "The slab is bare and stoichiometric. A learned potential (PET-OMat) chose its cut and starting positions, from which r²SCAN+rVV10 relaxed it, with its middle held. A reconstruction may have been missed.", "The values leave out spin–orbit coupling.", "The remaining notes are on the crystal's structure and ground state.", "Without spin–orbit coupling, a narrow gap in r²SCAN+rVV10 of a compound of Sb, Te, Hg or Tl can be too wide as well as too narrow."], "values": {"mean_surface_energy_J_per_m2": 0.45, "ionisation_energy_eV": [5.86, 5.62], "electron_affinity_eV": [5.22, 4.99], "ionisation_energy_hse06_eV": [6.12, 5.9], "electron_affinity_hse06_eV": [5.01, 4.78], "mean_tensile_surface_stress_averaged_over_directions_N_per_m": 0.3, "outer_atoms_move_out_from_slab_middle_A": [{"Se": 0.18, "Hg": -0.58, "Mg": -0.53}, {"Se": {"least": 0.11, "greatest": 0.28}, "Hg": -0.49, "Mg": -0.56}]}, "structure": {"cell": {"a": 4.284, "c": 20.745}, "sites": [["Mg", "3a", 0, 0, 0], ["Hg", "3a", 0, 0, 0.4967], ["Se", "3a", 0, 0, 0.3684], ["Se", "3a", 0, 0, 0.876]], "relaxed_in": "r²SCAN+rVV10", "starting_structure": "a calculated one from the Alexandria database", "slab": {"atoms": 40, "thickness_A": 21.3, "surface_cell": {"a": 4.28, "b": 12.07, "gamma": 90.0}}}, "ground_state": {"method": "r²SCAN+rVV10", "program": "dft", "energy_above_hull_meV_per_atom": 36, "magnetic_order": "none"}, "notes_on_the_results": {"notes": ["Another cut of this face gives 0.5 J/m², as the mean of its two sides."]}, "run_times": {"this_property": ["The learned potential PET-OMat, first guess at the structure, which DFT may not use (4 atoms): 9 s on 4 vCPUs (AMD EPYC).", "The learned potential PET-OMat, screening and relaxations of candidate slabs, 3 runs (at most 128 atoms): from 29 s (1 face) to 3.5 min (12 faces) on 16 vCPUs (AMD EPYC), summing to 5.5 min.", "r²SCAN+rVV10 relaxation in a fixed cell, 8 runs (cell with vacuum): from 45 s (40 atoms, 9 k-points, 5 steps) to 2.5 min (56 atoms, 9 k-points, 8 steps) on 16 vCPUs (AMD EPYC), summing to 10 min.", "r²SCAN+rVV10 single point, 15 runs (cell with vacuum): from 18 s (28 atoms, 8 k-points) to 2.6 min (40 atoms, 21 k-points) on 16 vCPUs, summing to 15 min.", "r²SCAN+rVV10 single point, 3 runs: from 12 s (4 atoms, 256 k-points) to 44 s (8 atoms, 192 k-points) on 4 vCPUs (AMD EPYC), summing to 82 s.", "r²SCAN+rVV10 single point with band energies, 4 runs (cell with vacuum): from 88 s (40 atoms, 16 k-points, bands at 20 k-points) to 3.2 min (56 atoms, 16 k-points, bands at 20 k-points) on 16 vCPUs (AMD EPYC), summing to 8.3 min.", "r²SCAN+rVV10 single point with band energies (4 atoms, 196 k-points, bands at 1 k-point): 9 s on 4 vCPUs (AMD EPYC).", "HSE06 single point with band energies (4 atoms, 196 k-points, bands at 1 k-point): 22 s on 16 vCPUs (AMD EPYC).", "HSE06 single point, 4 runs (cell with vacuum): from 13 min (28 atoms, 9 k-points) to 44 min (40 atoms, 4 k-points) on 16 vCPUs (AMD EPYC), summing to 98 min.", "Together these used 37 vCPU-hours.", "These runs were for 4 cuts of its faces together."]}}